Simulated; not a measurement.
{"formula": "CdSnP2", "space_group": "I-42d", "property": "sound speeds, the Debye temperature, and rough estimates of the thermal conductivity", "method": {"name": "Christoffel's equation for sound, starting from the crystal as relaxed in r²SCAN+D3", "program": "dft", "run_in": "r²SCAN+D3", "by_quantity": ["Debye temperature, longitudinal speed of sound, transverse speed of sound: r²SCAN+D3, from the elastic constants"], "in_general": "The elastic constants, from strained cells in the ground state's own method, give the speeds and the Debye temperature. Cahill's model gives the conductivity of a glass, and Slack's formula a rough one for the crystal, with no scattering calculated and the anharmonicity guessed from Poisson's ratio. In our test on 51 measured crystals, with r²SCAN's elastic constants, Slack's was typically off by a factor of 2.6, either way. The ground state's own program gives the stresses. Our own scripts fit the elastic constants to them, and apply the published formulas."}, "values": {"longitudinal_sound_speed_of_a_polycrystal_in_km/s": 4.76, "shear_sound_speed_of_a_polycrystal_in_km/s": 2.56, "Debye_mean_of_the_sound_speeds_in_km/s": 2.82, "highest_sound_speed_in_any_direction_in_km/s": 5.08, "lowest_sound_speed_in_any_direction_in_km/s": 2.01, "acoustic_impedance_of_a_polycrystal_in_MRayl": 23.1, "Debye_temperature_from_the_elastic_constants_in_K": 287, "least_lattice_thermal_conductivity_at_300_K_by_Cahill's_model_in_W/(m_K)": 0.6, "lattice_thermal_conductivity_at_300_K_by_Slack's_formula_in_W/(m_K)": 4.3}, "structure": {"cell": {"a": 5.904, "c": 11.537}, "sites": [["Cd", "4a", 0, 0, 0], ["Sn", "4b", 0, 0, 0.5], ["P", "8d", 0.2572, 0.25, 0.125]], "relaxed_in": "r²SCAN+D3", "starting_structure": "a calculated one from the Materials Project"}, "notes_on_the_results": {"notes": ["Sound, from the elastic constants by the DFT code's r²SCAN+D3: in a polycrystal 4.76 km/s lengthwise and 2.56 in shear, from a bulk modulus of 67.6 GPa, a shear modulus of 31.6 GPa and a density of 4.84 g/cm³. Its acoustic impedance is 23.1 MRayl.", "The three waves' speeds in km/s are 4.43, 3.00 and 2.96 along a; 4.37, 3.00 and 3.00 along c. Over all directions they range from 2.01 to 5.08.", "Debye temperature: 287 K, from a mean speed of 2.82 km/s, which is over the single crystal's directions and weights the slowest waves most.", "Cahill's model gives 0.60 W/(m K) at 300 K for the conductivity that its lattice would have as a glass, which is roughly the least that it could have.", "Slack's formula gives 4.3 W/(m K) at 300 K, for 8 atoms in the primitive cell and a Grüneisen parameter of 1.76, which is only guessed from Poisson's ratio, 0.30. No scattering of phonons was calculated."]}, "run_times": {"this_calculation": ["r²SCAN+D3 relaxation in a fixed cell for the elastic constants, 4 runs (8 atoms, 245 k-points, 4 steps): 17 to 38 s each on 16 vCPUs, summing to 1.9 min."]}}